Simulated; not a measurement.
{"material": "amorphous Hf₅₇Zr₃₇Sc₆ oxide", "family": "amorphous high-κ oxides", "design": {"base": "Hf", "second": "Zr", "second_percent": 37, "third": "Sc", "third_percent": 6, "fourth": null, "fourth_percent": 0, "nitrogen": 0}, "nominal_atomic_percent": {"Hf": 19.19, "O": 66.33, "Sc": 2.02, "Zr": 12.46}, "method": "The learned potential PET-MAD-S 1.6 cooled 6 melts of about 99 atoms (starting temperature 4200 to 4500 K) at 93 to 280 K/ps, with its pressure corrected to DFT's, to 45% of their starting temperature, and then to 300 K in a few ps. r²SCAN+rVV10 then relaxed each glass's atoms and volume at 0 K. Springs kept the hot anions from pairing. So fast a quench leaves more disorder than a real glass has, and the composition may really crystallise or unmix. VASP then calculated the cells in r²SCAN+rVV10 at one k-point, without spin. A cell counts as relaxed if no force is over 0.15 eV/Å. A learned potential proposes how the ions follow a strain or a field, and directions in which it slides are pinned. That can leave one cell's modulus a fifth too high. The moduli are Voigt's averages, an upper bound. Neighbours are counted within 1.32 times the cation's usual distance to its three nearest anions, and their means are over the cations. The mean bond length averages each kind of bond's median. The formation energy is from the elements' crystals and molecules, whose runs had their own cutoff and k-meshes, with no correction. The electrons' responses are plain r²SCAN's. The spectrum is of independent electrons on a finer mesh, with the empty bands raised by HSE06's shift. Tauc's line is fitted where α is 30,000 to 200,000 per cm, and no gap is given where it ends well below the cells' lowest transitions. The index is at 633 nm, from ε∞ in a finite field, with that spectrum's dispersion.", "check_against_measurements": {"summary": "Against measurements on dense films and bulk glasses of oxides and oxynitrides, this method's mean error, and its root-mean-square error in a change, were: density 1% low and 5% (45 cases); Young's modulus 18% low and 21% (29 cases); index 1% high and 3% (34 cases); dielectric constant κ 3% low and 37% (76 cases); Tauc gap 13% low and 23% (31 cases, and 1 with no value). Over amorphous materials of all sorts, they were 1% high and 2% for 50 bond lengths, and 1% high and 13% for 53 coordination numbers. No formation energy or thermal conductivity was compared.", "properties": {"density": {"bar": "met", "least_change_taken_as_resolved": "12%"}, "Young's modulus": {"bar": "missed, with an error in a change of 21% (23% among films), against a bar of 11% and 64% for predicting no change", "least_change_taken_as_resolved": "26%"}, "refractive index": {"bar": "missed, with an error in a change of 4.1% among films, against a bar of 3.5% and 19% for predicting no change", "least_change_taken_as_resolved": "7%"}, "dielectric constant κ": {"bar": "missed, with an error in a change of 37% (45% among films), against a bar of 15% and 90% for predicting no change", "least_change_taken_as_resolved": "57%"}, "Tauc gap": {"bar": "missed, with an error in a change of 23%, against a bar of 9% and 39% for predicting no change", "least_change_taken_as_resolved": "26%"}, "mean bond length": {"bar": "missed, with an error in a change of 2.7% among films, against a bar of 2% and 22% for predicting no change", "least_change_taken_as_resolved": "4%"}, "mean coordination number": {"bar": "missed, with an error in a change of 13% (15% among films), against a bar of 10% and 69% for predicting no change", "least_change_taken_as_resolved": "17%"}}}, "known_limit": "In the comparison with measurements, five of nine films with much La or Zr had a calculated κ of 1.6 to 1.8 times the measured one, though two of LaLuO₃ had a third too little. So a rise in κ that comes from adding either may not be real.", "density_g_per_cm3": {"mean": 7.553, "standard_error": 0.093, "cells": 6}, "youngs_modulus_gpa": {"mean": 142.731, "standard_error": 7.153, "cells": 6}, "refractive_index": {"mean": 2.11, "standard_error": 0.013, "cells": 4}, "static_dielectric_constant": {"mean": 19.342, "standard_error": 0.487, "cells": 4}, "tauc_gap_ev": {"mean": 5.337, "standard_error": 0.057, "cells": 4}, "mean_coordination": {"mean": 6.41, "standard_error": 0.088, "cells": 6}, "mean_bond_length_angstrom": {"mean": 2.112, "standard_error": 0.003, "cells": 6}, "formation_energy_ev_per_atom": {"mean": -3.705, "standard_error": 0.006, "cells": 6}, "reuss_lower_bound_on_youngs_modulus_gpa": 128.229, "neighbours": {"Hf": {"O": {"number": 6.386, "median_distance_angstrom": 2.099}}, "O": {"Hf": {"number": 1.848, "median_distance_angstrom": 2.099}, "Sc": {"number": 0.183, "median_distance_angstrom": 2.107}, "Zr": {"number": 1.223, "median_distance_angstrom": 2.132}}, "Sc": {"O": {"number": 6.0, "median_distance_angstrom": 2.107}}, "Zr": {"O": {"number": 6.514, "median_distance_angstrom": 2.132}}}, "spectrum": {"note": "Near and below the gap it includes the defect states that so fast a quench leaves.", "photon_energy_ev": [4.3, 4.8, 5.3, 5.8, 6.3, 6.8, 7.3, 7.8, 8.3], "epsilon_2": [0.0, 0.0, 0.032, 0.363, 1.416, 3.057, 4.449, 5.312, 5.624]}, "notes_on_the_results": {"remarks": ["1 of the 6 melts showed Bragg peaks at first, and ended amorphous only when cooled again, faster.", "HSE06's highest filled and lowest empty levels at Γ, which may be a defect's, lie 5.23, 5.04, 5.29, 5.16 eV apart in the cells. It puts the six levels on each side of the gap 1.13 eV further apart, on average, than r²SCAN does.", "Tauc's line is fitted to the cells' mean r²SCAN spectrum of independent electrons, raised by that much, where α is 30,000 to 200,000 cm⁻¹. α first reaches 10,000 cm⁻¹ at 5.50 eV and 100,000 cm⁻¹ at 6.10 eV.", "The cells' own indices are 2.078, 2.121, 2.103, 2.137, and those cells' mean density is 7.555 g/cm³."]}, "run_times": ["melt and quench on the learned potential PET-MAD-S 1.6 (with VASP's single points, to correct its pressure), 6 runs (98 to 101 atoms): 8,132 to 14,380 s each on 4 vCPUs (AMD EPYC).", "r²SCAN+rVV10 relaxation in VASP, 6 runs (98 to 101 atoms): 309 to 1,161 s each on 16 vCPUs (AMD EPYC, Intel Xeon).", "r²SCAN response to a field in VASP, 4 runs (98 to 101 atoms): 1,836 to 2,621 s each on 16 vCPUs (AMD EPYC).", "r²SCAN+rVV10 force constants in VASP, 4 runs (98 to 101 atoms): 528 to 753 s each on 16 vCPUs (AMD EPYC, Intel Xeon).", "r²SCAN+rVV10 elastic constants in VASP, 6 runs (98 to 101 atoms): 804 to 3,508 s each on 16 vCPUs (AMD EPYC, Intel Xeon).", "HSE06 levels in VASP, 4 runs (98 to 101 atoms): 198 to 894 s each on 16 vCPUs (AMD EPYC, Intel Xeon).", "r²SCAN optical spectrum in VASP, 4 runs (98 to 101 atoms): 954 to 1,308 s each on 16 vCPUs (AMD EPYC)."]}